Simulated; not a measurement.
{"formula": "Sc8Se3S4", "space_group": "C2/m", "property": "optical response and colour of a metal", "method": {"name": "r²SCAN", "program": "dft", "known_error": "In our tests on 21 metals, its reflectance near 633 nm missed the measured one by 4 percentage points in the median, but by 19 to 28 in copper, TiN and AuAl₂, and in an earlier test by 38 in VN."}, "notes": ["The spectrum is that of independent particles, without local fields or spin–orbit coupling. The free electrons' damping isn't calculated, but taken as 0.1 eV. The transitions between bands are smeared by 0.1 eV, and their lifetimes, which would smooth peaks and dips, are left out.", "A reflectance is a flat surface's at normal incidence, and the colour is that of its mirror reflection in daylight. They and ε are means over polarisations. The film is free-standing and has that mean ε, and the sunlight is AM1.5G. The sphere is far smaller than the wavelength, and a value for a range is a mean over photon energy.", "The lowest plasmon is taken as the first energy at which ε₁ rises through zero with an ε₂ under 2, or under 5 if that zero is sharp. The strongest peak of energy loss can lie far higher. Over 8 eV ε₁ often grazes zero, so the plasmon can be many eV wide, and another zero could have counted. Its energy hasn't been tested against measurement."], "values": {"unscreened_plasma_energy_of_free_electrons_eV": 2.65, "least_unscreened_plasma_energy_over_polarisations_eV": 2.43, "polarisation_of_plasmon_and_onset": "in the direction in which the crystal conducts best", "lowest_plasmon_eV": 12.03, "interband_onset_eV": null, "reflectance_percent": {"450 nm": 33, "550 nm": 56, "633 nm": 60, "650 nm": 61}, "permittivity_at_633_nm": {"ε1": -6.6, "ε2": 8.7}, "interband_ε2": {"0.5 eV": 63, "0.75 eV": 38, "1 eV": 34, "1.25 eV": 24, "1.5 eV": 15, "2 eV": 8.2, "3 eV": 3.3, "5 eV": 5.3}, "plasmonic_quality_−ε1/ε2_at_633_nm": 0.76, "colour_CIELAB": {"L*": 79, "a*": -2, "b*": 24, "C*": 24}, "sunlight_absorbed_by_an_opaque_piece_percent": 42, "daylight_through_a_10_nm_film_percent": 52, "width_of_hyperbolic_range_eV": 0.0, "absorption_of_a_small_sphere_in_water_um2_per_um3": {"400 to 700 nm": 40, "700 to 1350 nm": 6.9}, "mean_interband_ε2_from_800_to_2500_nm": 32}, "structure": {"cell": {"a": 10.561, "b": 10.59, "c": 7.475, "beta": 135.01}, "sites": [["Sc", "4g", 0, 0.2639, 0], ["Sc", "4h", 0, 0.2592, 0.5], ["Sc", "4i", 0.266, 0, 0.0139], ["Sc", "4i", 0.2687, 0, 0.5204], ["Se", "2a", 0, 0, 0], ["Se", "4f", 0.25, 0.25, 0.5], ["S", "2b", 0, 0.5, 0], ["S", "2d", 0, 0.5, 0.5], ["S", "4e", 0.25, 0.25, 0]], "relaxed_in": "r²SCAN", "starting_structure": "a calculated one from the Alexandria database"}, "ground_state": {"method": "r²SCAN", "program": "dft", "energy_above_hull_meV_per_atom": 71, "magnetic_order": "none"}, "notes_on_the_results": {"notes": ["The DFT code found the electrons' ground state again for the spectrum, with its own PAW datasets, at the structure that an earlier build had relaxed. The spectrum's ε₁ includes, at each photon energy, the part from the empty bands above those that are summed, and from the atoms' cores where their datasets allow that.", "The free electrons' plasma energy is 2.65 eV (3.0 along c, 2.5 along b and 2.4 perpendicular to the bc plane). The plasmon is given for light polarised in the direction in which the crystal conducts best. That polarisation's ε₁ first rises through zero at 2.86 eV, but with an ε₂ of 3.4 that is too damped to count as a plasmon. With such a loss a zero counts only if its width is under a fifth of its energy, and this one's width is 1.28 eV. The lowest zero that is sharp, or has little loss, is the plasmon at 12.03 eV.", "For light polarised in the direction in which the crystal conducts best, the ε₂ of the transitions between bands is already over 1 at 0.3 eV, the lowest energy that is looked at, so no onset is given. A clear window, in which it stays under 1 just above the plasmon, is looked for only where the plasmon lies under 5 eV.", "At 633 nm, depending on the polarisation, the reflectance runs from 57 to 63%, a contrast of 6 points.", "Between 0.5 and 5 eV, a small sphere of it in water absorbs with its most prominent peak at 2.56 eV, where its cross-section for each volume is 58 μm² per μm³ and ε is −1.9 + 4.0i for the polarisation that absorbs most. The sphere's plasmon needs ε₁ near −3.5 and a small ε₂.", "From 7.79 eV to 8 eV, the highest that is looked at, ε₁ is negative for one polarisation and positive for another, and that is the widest of several such stretches. But to count as hyperbolic it has to be larger in size than ε₂ in both, and no such range is 0.05 eV wide. Within that stretch it comes nearest at 7.99 eV, where ε is −0.22 + 5.7i along b and 0.27 + 5.6i at 19° from c.", "ε₁ only grazes zero at the plasmon of 12.03 eV, so a small change in ε₁ would remove that crossing. At energies just above the plasmon it stays under 0.03, and it turns negative again at 12.13 eV. Its widest positive stretch after that is from 18.69 eV to the spectrum's end, at 21.89 eV."]}, "run_times": {"this_property": ["r²SCAN single point with independent-particle optics (15 atoms, 192 k-points, 127 empty bands, k·p interpolation between 48 of the k-points): 42 s on 16 vCPUs (Intel Xeon)."]}}